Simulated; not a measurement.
{"formula": "Ru2HfGa", "space_group": "P4/mmm", "property": "orbital make-up of the electronic states", "method": {"name": "r²SCAN, with Löwdin's projections of the states", "program": "our DFT code", "known_error": "In our tests on 61 crystals, our DFT code and VASP agreed within 0.05 eV on a centre and 1 point on a share nine times in ten, but another choice of orbitals often changes a share by 10 to 60% of itself, and typically moves a centre by 0.1 eV, or by 0.3 for an early metal's d and 0.7 for a metal's p."}, "notes": ["Our DFT code projects the states on free atoms' orbitals, made orthogonal by Löwdin's method, and our own script averages over energy, so counts and shares are approximate.", "A shell's centre is the mean energy of the middle 80% of its filled states, over all its element's atoms, and its marks are the means around their 10% and 90% points. Its count includes its share of the bonds, so a formally empty shell has one too.", "Energies are from the Fermi level, and states are counted down to −12 eV, or −17 for Hf 5d, Ga 4s and Ga 4p. A shell may have gaps between its marks, so its centre is a mean and needn't be a level. Weight in a distant band can pull a mark far out, and the centre too.", "Densities of states are of both spins, and are converged to about 5%, except beside narrow peaks and in dips. Those at the Fermi level are averaged over about 0.1 eV, so beside a steep edge they take in its tail.", "The rest of the states lies in shells that aren't named, such as most elements' outer s, or in no orbital, as between the atoms. Most metals' empty p shells aren't projected on, so their neighbours' counts and shares take in part of that weight.", "These states are calculated without spin–orbit coupling, which would split Hf 5d."], "values": {"filled_shells": {"Ru 4d": {"electrons_per_atom": 7.4, "centre_eV": -2.08, "lower_mark_eV": -4.2, "upper_mark_eV": -0.5}, "Hf 5d": {"electrons_per_atom": 2.8, "centre_eV": -2.61, "lower_mark_eV": -4.5, "upper_mark_eV": -0.9}, "Ga 4s": {"electrons_per_atom": 1.0, "centre_eV": -7.17, "lower_mark_eV": -9.0, "upper_mark_eV": -3.3}, "Ga 4p": {"electrons_per_atom": 2.1, "centre_eV": -3.46, "lower_mark_eV": -6.6, "upper_mark_eV": -0.9}}, "states_at_the_fermi_level_per_eV_per_atom": 0.46, "mean_states_per_eV_per_atom_in_ranges_from_the_fermi_level": {"−1.5 to 0 eV": 1.11, "−0.3 to 0 eV": 0.66, "0 to 0.3 eV": 0.37, "0 to 1.5 eV": 0.21}, "shares_at_the_fermi_level_percent": {"Ru 4d": 61, "Hf 5d": 15, "Ga 4p": 11, "Ga 4s": 1, "the rest": 12}, "states_at_the_fermi_level_per_eV_per_atom_of_its_element": {"Ru 4d": 0.56, "Hf 5d": 0.28, "Ga 4s": 0.011, "Ga 4p": 0.2}}, "structure": {"cell": {"a": 3.16, "c": 6.084}, "sites": [["Ru", "2g", 0, 0, 0.266], ["Hf", "1c", 0.5, 0.5, 0], ["Ga", "1d", 0.5, 0.5, 0.5]], "relaxed_in": "r²SCAN", "starting_structure": "a calculated one from the Open Quantum Materials Database"}, "ground_state": {"method": "r²SCAN", "program": "our DFT code", "energy_above_hull_meV_per_atom": 16, "magnetic_order": "none"}, "notes_on_the_results": {"notes": ["Within 1.5 eV of the Fermi level the density of states, per eV and atom and averaged over about 0.1 eV, is highest (1.68) at −0.70 eV. Within 1.5 eV of the Fermi level it is lowest (0.094) at +0.90 eV."]}, "run_times": {"this_property": ["Our DFT code, r²SCAN single point with density of states (4 atoms, 726 k-points, 4,851-point k-mesh for the density of states): 20 s on 4 vCPUs (Intel Xeon)."]}}